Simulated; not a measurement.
{"series": "Fluorite oxides with 4 Ga on cation sites and 4 Nb on cation sites, in a cell of 32 formula units, stress-free", "what_changes": "the host", "about": "These values are gathered from the members' own records, and the series may have further members that aren't given here. A pair of members is compared in the methods that have both. The methods disagree on it if two put it in opposite orders, each by more than any stated margin, and it's otherwise too close to tell if one is within that margin. Signs are counted likewise. A percentage is null where the mean size is within the margin. Agreement between methods doesn't show that they're right.", "quantities": [{"quantity": "the monoclinic (P2₁/c) phase's energy over the polar phase's, in meV per formula unit", "methods_and_checks": ["DFT, from structures that the learned potential PET-MAD proposed. Each semilocal functional has its own relaxations, and any other method is a single point on those of r²SCAN+rVV10. The nearest checks against measurements follow, for r²SCAN+rVV10. The tetragonal phase's energy over the monoclinic's at 0 K, against the heats of that change in hot HfO2 and ZrO2: 28% too high on 2 values (mark 30%); the change is 98% off. This missed our marks. Whether the dopants with which one lab found a high remanent polarisation (Y, La, Sr, Ba, Nd, Sm and Er) favour polar over monoclinic HfO2, at 6.25%, more than those with a low one (Al, Ga, In, Mg, Co and Ni): 42 of 42 pairs go the right way. This met our marks. The order within either group wasn't tested. Which way HfO2's phases move with more Y, Sr, Ba, Mg or Ce, against experiment: 5 of 6 go the right way. This met our marks. The wrong one is Mg's."], "members": [{"member": "Hf0.5Zr0.5O2", "r²SCAN+rVV10": -39.0, "r²SCAN": -50.4, "PBEsol": -54.0, "LDA": -45.5, "HSE06": -63.4}, {"member": "HfO2", "r²SCAN+rVV10": -45.6, "r²SCAN": -58.2, "PBEsol": -59.2, "LDA": -51.8, "HSE06": -67.6}, {"member": "ZrO2", "note": "No value, as the polar phase relaxed to a structure nearer to the tetragonal phase."}], "agreement": {"margin": 2.0, "all methods": {"on_each_member's_sign": {"agree": 2, "disagree": 0}, "on_each_pair's_order": {"agree": 1, "disagree": 0}}, "r²SCAN against r²SCAN+rVV10": {"on_each_member's_sign": {"agree": 2, "disagree": 0}, "on_each_pair's_order": {"agree": 1, "disagree": 0}, "mean_difference": -12.0, "mean_absolute_difference_as_percent_of_the_mean_size": 28.4, "mean_absolute_difference_in_changes_between_members_as_percent_of_their_mean_size": 18.2}, "PBEsol against r²SCAN+rVV10": {"on_each_member's_sign": {"agree": 2, "disagree": 0}, "on_each_pair's_order": {"agree": 1, "disagree": 0}, "mean_difference": -14.3, "mean_absolute_difference_as_percent_of_the_mean_size": 33.8, "mean_absolute_difference_in_changes_between_members_as_percent_of_their_mean_size": 21.2}, "LDA against r²SCAN+rVV10": {"on_each_member's_sign": {"agree": 2, "disagree": 0}, "on_each_pair's_order": {"agree": 1, "disagree": 0}, "mean_difference": -6.35, "mean_absolute_difference_as_percent_of_the_mean_size": 15.0, "mean_absolute_difference_in_changes_between_members_as_percent_of_their_mean_size": 4.5}, "HSE06 against r²SCAN+rVV10": {"on_each_member's_sign": {"agree": 2, "disagree": 0}, "on_each_pair's_order": {"agree": 1, "disagree": 0}, "mean_difference": -23.2, "mean_absolute_difference_as_percent_of_the_mean_size": 54.8, "mean_absolute_difference_in_changes_between_members_as_percent_of_their_mean_size": 36.4}}}, {"quantity": "the tetragonal (P4₂/nmc) phase's energy over the polar phase's, in meV per formula unit", "methods_and_checks": ["DFT, from structures that the learned potential PET-MAD proposed. Each semilocal functional has its own relaxations, and any other method is a single point on those of r²SCAN+rVV10. The nearest checks against measurements follow, for r²SCAN+rVV10. The tetragonal phase's energy over the monoclinic's at 0 K, against the heats of that change in hot HfO2 and ZrO2: 28% too high on 2 values (mark 30%); the change is 98% off. This missed our marks. Whether the dopants with which one lab found a high remanent polarisation (Y, La, Sr, Ba, Nd, Sm and Er) favour polar over monoclinic HfO2, at 6.25%, more than those with a low one (Al, Ga, In, Mg, Co and Ni): 42 of 42 pairs go the right way. This met our marks. The order within either group wasn't tested. Which way HfO2's phases move with more Y, Sr, Ba, Mg or Ce, against experiment: 5 of 6 go the right way. This met our marks. The wrong one is Mg's."], "members": [{"member": "Hf0.5Zr0.5O2", "note": "Its own record lists a doubt. The cell that is listed as tetragonal is so only on average. It has distorted with the cell's own period, and only 50% of the Hf and Zr that could have eight bonds keep them. An undistorted tetragonal phase would lie higher.", "r²SCAN+rVV10": -14.8, "r²SCAN": -16.7, "PBEsol": -10.5, "LDA": -12.8, "HSE06": -20.2}, {"member": "HfO2", "note": "Its own record lists a doubt. The cell that is listed as tetragonal is so only on average. It has distorted with the cell's own period, and only 46% of the Hf and Zr that could have eight bonds keep them. An undistorted tetragonal phase would lie higher.", "r²SCAN+rVV10": -1.5, "r²SCAN": -6.5, "PBEsol": 1.0, "LDA": -1.8, "HSE06": -11.9}, {"member": "ZrO2", "note": "No value, as the polar phase relaxed to a structure nearer to the tetragonal phase."}], "agreement": {"margin": 2.0, "all methods": {"on_each_member's_sign": {"agree": 1, "disagree": 0, "too_close_to_tell": 1}, "on_each_pair's_order": {"agree": 1, "disagree": 0}}, "r²SCAN against r²SCAN+rVV10": {"on_each_member's_sign": {"agree": 1, "disagree": 0, "too_close_to_tell": 1}, "on_each_pair's_order": {"agree": 1, "disagree": 0}, "mean_difference": -3.45, "mean_absolute_difference_as_percent_of_the_mean_size": 42.3, "mean_absolute_difference_in_changes_between_members_as_percent_of_their_mean_size": 23.3}, "PBEsol against r²SCAN+rVV10": {"on_each_member's_sign": {"agree": 1, "disagree": 0, "too_close_to_tell": 1}, "on_each_pair's_order": {"agree": 1, "disagree": 0}, "mean_difference": 3.4, "mean_absolute_difference_as_percent_of_the_mean_size": 41.7, "mean_absolute_difference_in_changes_between_members_as_percent_of_their_mean_size": 13.5}, "LDA against r²SCAN+rVV10": {"on_each_member's_sign": {"agree": 1, "disagree": 0, "too_close_to_tell": 1}, "on_each_pair's_order": {"agree": 1, "disagree": 0}, "mean_difference": 0.85, "mean_absolute_difference_as_percent_of_the_mean_size": 14.1, "mean_absolute_difference_in_changes_between_members_as_percent_of_their_mean_size": 17.3}, "HSE06 against r²SCAN+rVV10": {"on_each_member's_sign": {"agree": 1, "disagree": 0, "too_close_to_tell": 1}, "on_each_pair's_order": {"agree": 1, "disagree": 0}, "mean_difference": -7.9, "mean_absolute_difference_as_percent_of_the_mean_size": 96.9, "mean_absolute_difference_in_changes_between_members_as_percent_of_their_mean_size": 37.6}}}, {"quantity": "the polar phase's gap, in eV", "methods_and_checks": ["DFT, from structures that the learned potential PET-MAD proposed. Each semilocal functional has its own relaxations, and any other method is a single point on those of r²SCAN+rVV10. The gap counts a defect's level. The nearest checks against measurements follow. The HSE06 gap, against a film of Hf0.5Zr0.5O2: 6% too high on 1 value (mark 10%). This met our marks."], "members": [{"member": "Hf0.5Zr0.5O2", "r²SCAN+rVV10": 3.41, "r²SCAN": 3.58, "PBEsol": 3.01, "LDA": 2.99, "HSE06": 4.54}, {"member": "HfO2", "r²SCAN+rVV10": 3.4, "r²SCAN": 3.48, "PBEsol": 3.0, "LDA": 2.98, "HSE06": 4.53}, {"member": "ZrO2", "note": "No value, as the polar phase relaxed to a structure nearer to the tetragonal phase."}], "agreement": {"margin": 0.03, "all methods": {"on_each_member's_sign": {"agree": 2, "disagree": 0}, "on_each_pair's_order": {"agree": 0, "disagree": 0, "too_close_to_tell": 1}}, "r²SCAN against r²SCAN+rVV10": {"on_each_member's_sign": {"agree": 2, "disagree": 0}, "on_each_pair's_order": {"agree": 0, "disagree": 0, "too_close_to_tell": 1}, "mean_difference": 0.125, "mean_absolute_difference_as_percent_of_the_mean_size": 3.7, "mean_absolute_difference_in_changes_between_members_as_percent_of_their_mean_size": null}, "PBEsol against r²SCAN+rVV10": {"on_each_member's_sign": {"agree": 2, "disagree": 0}, "on_each_pair's_order": {"agree": 0, "disagree": 0, "too_close_to_tell": 1}, "mean_difference": -0.4, "mean_absolute_difference_as_percent_of_the_mean_size": 11.7, "mean_absolute_difference_in_changes_between_members_as_percent_of_their_mean_size": null}, "LDA against r²SCAN+rVV10": {"on_each_member's_sign": {"agree": 2, "disagree": 0}, "on_each_pair's_order": {"agree": 0, "disagree": 0, "too_close_to_tell": 1}, "mean_difference": -0.42, "mean_absolute_difference_as_percent_of_the_mean_size": 12.3, "mean_absolute_difference_in_changes_between_members_as_percent_of_their_mean_size": null}, "HSE06 against r²SCAN+rVV10": {"on_each_member's_sign": {"agree": 2, "disagree": 0}, "on_each_pair's_order": {"agree": 0, "disagree": 0, "too_close_to_tell": 1}, "mean_difference": 1.13, "mean_absolute_difference_as_percent_of_the_mean_size": 33.2, "mean_absolute_difference_in_changes_between_members_as_percent_of_their_mean_size": null}}}, {"quantity": "the barrier to uniform reversal by the tetragonal structure, in meV per formula unit", "methods_and_checks": ["DFT, from structures that the learned potential PET-MAD proposed. Each semilocal functional has its own relaxations, and any other method is a single point on those of r²SCAN+rVV10. A barrier is its top over the starting state, so it leaves out the larger climb from any lower structure on the way. Barriers have no measured values. The nearest checks against measurements follow, for r²SCAN+rVV10. The steepest slope of a uniform reversal's energy against its polarisation, on the route where it's least, against the coercive fields along c of (111) HfO2 films with Ce, Y or Zr: 7.7 times as large on 5 values (mark 50%). This missed our marks. Films switch by nuclei and moving walls."], "members": [{"member": "Hf0.5Zr0.5O2", "note": "Its own record lists a doubt. In r²SCAN, the reversed state of the route by the tetragonal structure relaxed to a structure nearer to the Pbcn phase.", "r²SCAN+rVV10": 15.2, "PBEsol": 16.0, "LDA": 17.6, "HSE06": 10.1}, {"member": "HfO2", "r²SCAN+rVV10": 20.0, "r²SCAN": 13.2, "PBEsol": 20.2, "LDA": 28.0, "HSE06": 12.4}, {"member": "ZrO2", "note": "No value, as the polar phase relaxed to a structure nearer to the tetragonal phase."}], "agreement": {"margin": 2.0, "all methods": {"on_each_member's_sign": {"agree": 2, "disagree": 0}, "on_each_pair's_order": {"agree": 1, "disagree": 0}}, "PBEsol against r²SCAN+rVV10": {"on_each_member's_sign": {"agree": 2, "disagree": 0}, "on_each_pair's_order": {"agree": 1, "disagree": 0}, "mean_difference": 0.5, "mean_absolute_difference_as_percent_of_the_mean_size": 2.8, "mean_absolute_difference_in_changes_between_members_as_percent_of_their_mean_size": 12.5}, "LDA against r²SCAN+rVV10": {"on_each_member's_sign": {"agree": 2, "disagree": 0}, "on_each_pair's_order": {"agree": 1, "disagree": 0}, "mean_difference": 5.2, "mean_absolute_difference_as_percent_of_the_mean_size": 29.5, "mean_absolute_difference_in_changes_between_members_as_percent_of_their_mean_size": 116.7}, "HSE06 against r²SCAN+rVV10": {"on_each_member's_sign": {"agree": 2, "disagree": 0}, "on_each_pair's_order": {"agree": 1, "disagree": 0}, "mean_difference": -6.35, "mean_absolute_difference_as_percent_of_the_mean_size": 36.1, "mean_absolute_difference_in_changes_between_members_as_percent_of_their_mean_size": 52.1}}}, {"quantity": "the barrier on the lowest free path found, in meV per formula unit", "methods_and_checks": ["DFT, from structures that the learned potential PET-MAD proposed. Each semilocal functional has its own relaxations, and any other method is a single point on those of r²SCAN+rVV10. A barrier is its top over the starting state, so it leaves out the larger climb from any lower structure on the way. On a free path the rows of atoms needn't reverse in step, so its barrier depends on the cell's size. The main method is r²SCAN+rVV10. The other methods have only the saddle that is highest in the main one. Barriers have no measured values. The nearest checks against measurements follow, for r²SCAN+rVV10. The steepest slope of a uniform reversal's energy against its polarisation, on the route where it's least, against the coercive fields along c of (111) HfO2 films with Ce, Y or Zr: 7.7 times as large on 5 values (mark 50%). This missed our marks. Films switch by nuclei and moving walls."], "members": [{"member": "Hf0.5Zr0.5O2", "note": "Not every route had a reversed state to search towards. Its own record lists a doubt. The structure found as the free path's top lies no higher than an end of its path in HSE06 (-1.9 meV per formula unit), so it's no top there, and isn't given as a barrier. The free path's top lies at -0.17 eV a cell in PET-MAD and 0.17 in r²SCAN+rVV10, where an atom has moved 0.14 Å from the path. So the search is a poor guide here, and it wasn't tested that this saddle still joins the two states.", "r²SCAN+rVV10": 5.2, "r²SCAN": 2.8, "PBEsol": 6.3, "LDA": 9.5}, {"member": "HfO2", "note": "Its own record lists a doubt. On the free path HSE06 has only a point at the r²SCAN+rVV10 top, and is much lower there. Its own top may lie elsewhere on that path and be higher. The free path's top lies at -0.07 eV a cell in PET-MAD and 0.42 in r²SCAN+rVV10, where an atom has moved 0.46 Å from the path. So the search is a poor guide here, and it wasn't tested that this saddle still joins the two states.", "r²SCAN+rVV10": 12.8, "r²SCAN": 8.5, "PBEsol": 13.0, "LDA": 16.2, "HSE06": 4.0}, {"member": "ZrO2", "note": "No value, as the polar phase relaxed to a structure nearer to the tetragonal phase."}], "agreement": {"margin": 2.0, "all methods": {"on_each_member's_sign": {"agree": 2, "disagree": 0}, "on_each_pair's_order": {"agree": 1, "disagree": 0}}, "r²SCAN against r²SCAN+rVV10": {"on_each_member's_sign": {"agree": 2, "disagree": 0}, "on_each_pair's_order": {"agree": 1, "disagree": 0}, "mean_difference": -3.35, "mean_absolute_difference_as_percent_of_the_mean_size": 37.2, "mean_absolute_difference_in_changes_between_members_as_percent_of_their_mean_size": 25.0}, "PBEsol against r²SCAN+rVV10": {"on_each_member's_sign": {"agree": 2, "disagree": 0}, "on_each_pair's_order": {"agree": 1, "disagree": 0}, "mean_difference": 0.65, "mean_absolute_difference_as_percent_of_the_mean_size": 7.2, "mean_absolute_difference_in_changes_between_members_as_percent_of_their_mean_size": 11.8}, "LDA against r²SCAN+rVV10": {"on_each_member's_sign": {"agree": 2, "disagree": 0}, "on_each_pair's_order": {"agree": 1, "disagree": 0}, "mean_difference": 3.85, "mean_absolute_difference_as_percent_of_the_mean_size": 42.8, "mean_absolute_difference_in_changes_between_members_as_percent_of_their_mean_size": 11.8}}}, {"quantity": "the polarisation that reverses by the tetragonal structure, in μC/cm²", "methods_and_checks": ["DFT, from structures that the learned potential PET-MAD proposed. Each semilocal functional has its own relaxations, and any other method is a single point on those of r²SCAN+rVV10. The nearest checks against measurements follow, for r²SCAN+rVV10. The polarisation by the tetragonal route, against spontaneous ones inferred from Y-doped HfO2 films: 12% off on 3 values (mark 20%). This met our marks. That polarisation, against √3 times the remanent one of (111) HfO2 films with Ce, Y or Zr: 2.1 times as large on 5 values (mark 20%); the changes are 46% off; 2 of 2 go the right way. This missed our marks. A remanent value counts only the part of a film that is polar and switches."], "members": [{"member": "Hf0.5Zr0.5O2", "note": "Its own record lists a doubt. In r²SCAN, the reversed state of the route by the tetragonal structure relaxed to a structure nearer to the Pbcn phase.", "r²SCAN+rVV10": 34.5, "PBEsol": 35.8, "LDA": 44.2}, {"member": "HfO2", "r²SCAN+rVV10": 39.7, "r²SCAN": 30.5, "PBEsol": 44.2, "LDA": 49.2}, {"member": "ZrO2", "note": "No value, as the polar phase relaxed to a structure nearer to the tetragonal phase."}], "agreement": {"margin": 0.3, "all methods": {"on_each_member's_sign": {"agree": 2, "disagree": 0}, "on_each_pair's_order": {"agree": 1, "disagree": 0}}, "PBEsol against r²SCAN+rVV10": {"on_each_member's_sign": {"agree": 2, "disagree": 0}, "on_each_pair's_order": {"agree": 1, "disagree": 0}, "mean_difference": 2.9, "mean_absolute_difference_as_percent_of_the_mean_size": 7.8, "mean_absolute_difference_in_changes_between_members_as_percent_of_their_mean_size": 61.5}, "LDA against r²SCAN+rVV10": {"on_each_member's_sign": {"agree": 2, "disagree": 0}, "on_each_pair's_order": {"agree": 1, "disagree": 0}, "mean_difference": 9.6, "mean_absolute_difference_as_percent_of_the_mean_size": 25.9, "mean_absolute_difference_in_changes_between_members_as_percent_of_their_mean_size": 3.8}}}]}